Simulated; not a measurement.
{"formula": "BaSr3Ge2", "space_group": "Pmc2_1", "property": "elastic stiffness", "method": {"name": "r²SCAN, from the stresses under strains of about 1% with the atoms relaxed, at 0 K", "program": "dft", "known_error": "In our tests of r²SCAN on semiconductors and insulators without moments, the bulk modulus was typically 6% from the measured one (167 crystals), and the shear modulus 4%, mostly too high (57)."}, "notes": ["The constants are the independent ones, in Voigt's notation, with x along a and y in the plane of a and b.", "The first three moduli are a polycrystal's, as Hill's means of Reuss's and Voigt's bounds, and they give the sound speeds and the Debye temperature. The hydrostatic bulk modulus is a single crystal's, in the limit of zero pressure. The minimum conductivity is Cahill's estimate of what vibrations alone would carry in the same solid fully disordered, at high temperature, and isn't the crystal's.", "An elastically stable crystal can still have unstable vibrations."], "caution": "The crystal's structure or ground state is in some doubt; see the notes after the results.", "values": {"bulk_modulus_GPa": 29.0, "shear_modulus_GPa": 17.0, "young_modulus_GPa": 42.6, "poisson_ratio": 0.25, "elastically_stable": true, "elastic_constants_GPa": {"C11": 53.7, "C12": 21.6, "C13": 15.3, "C22": 51.1, "C23": 19.9, "C33": 44.2, "C44": 16.3, "C55": 23.4, "C66": 16.0}, "density_g_per_cm3": 4.3, "hydrostatic_bulk_modulus_GPa": 28.8, "bulk_modulus_bounds_GPa": [28.8, 29.2], "shear_modulus_bounds_GPa": [16.7, 17.3], "universal_anisotropy_index": 0.19, "bulk_over_shear_modulus": 1.71, "young_moduli_along_x_y_z_GPa": [43.3, 37.7, 35.4], "linear_compressibilities_along_x_y_z_per_TPa": [10.7, 9.32, 14.7], "longitudinal_sound_speed_km_per_s": 3.47, "transverse_sound_speed_km_per_s": 1.99, "mean_sound_speed_km_per_s": 2.21, "debye_temperature_K": 201, "minimum_lattice_thermal_conductivity_W_per_m_K": 0.39}, "structure": {"cell": {"a": 5.222, "b": 9.624, "c": 8.385}, "sites": [["Ba", "2a", 0, 0.076, 0], ["Sr", "2a", 0, 0.3323, 0.3714], ["Sr", "2b", 0.5, 0.1735, 0.6665], ["Sr", "2b", 0.5, 0.4254, 0.0426], ["Ge", "2a", 0, 0.3538, 0.7575], ["Ge", "2b", 0.5, 0.1523, 0.2777]], "relaxed_in": "r²SCAN", "starting_structure": "a calculated one from the Alexandria database"}, "ground_state": {"method": "r²SCAN", "program": "dft", "energy_above_hull_meV_per_atom": 4, "magnetic_order": "none"}, "notes_on_the_results": {"notes": ["The remaining notes are on the crystal's structure and ground state.", "In r²SCAN, a gap as narrow as this crystal's is often half the real one, or less."]}, "run_times": {"this_property": ["r²SCAN relaxation in a fixed cell for the elastic constants, 7 runs (12 atoms, 728 k-points): from 92 s (2 steps) to 6.5 min (5 steps) on 16 vCPUs (AMD EPYC), summing to 37 min.", "r²SCAN single point for the elastic constants (12 atoms, 728 k-points): 56 s on 16 vCPUs (AMD EPYC).", "Together these used 10 vCPU-hours."]}}